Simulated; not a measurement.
{"formula": "Sc4Sb3Te", "space_group": "Cmmm", "property": "vacancy", "of": {"defect": "Sb vacancy", "site": ["Sb", "4e", 0.25, 0.25, 0], "charge": 0}, "method": {"name": "r²SCAN+rVV10 supercell, relaxed in a fixed cell", "program": "dft", "known_error": "In 25 pure metals the vacancy's energy was 0.3 eV from the measured one on average and up to 1.1 eV off; no alloy or metallic compound was checked, and of magnetic compounds only two oxides, whose O vacancies were 0.3 and 0.9 eV too high."}, "notes": ["It is in a supercell of 48 atoms that repeats every 11.0 Å.", "In the compound the chemical potential of Sb is at most its element's, and wherever it is lower, the vacancy costs less by as much.", "An element's sites are numbered in the order in which the structure lists them.", "The values leave out spin–orbit coupling."], "structure": {"cell": {"a": 8.286, "b": 11.716, "c": 4.142}, "sites": [["Sc", "4g", 0.2569, 0, 0], ["Sc", "4j", 0, 0.253, 0.5], ["Sb", "2c", 0.5, 0, 0.5], ["Sb", "4e", 0.25, 0.25, 0], ["Te", "2d", 0, 0, 0.5]], "relaxed_in": "r²SCAN+rVV10", "starting_structure": "a calculated one from the Alexandria database"}, "values": {"formation_energy_with_its_atom_put_in_its_element_eV": 3.61, "the_same_with_no_atom_moved_eV": 3.68, "element_as": "rhombohedral Sb (space group R-3m)", "change_of_net_moment_muB": 0.0}, "ground_state": {"method": "r²SCAN+rVV10", "program": "dft", "energy_above_hull_meV_per_atom": 8, "magnetic_order": "none"}, "notes_on_the_results": {"notes": ["Of the sites that DFT relaxed, the cheapest is Sb2.", "Relaxing moves the nearest atoms: 6 Sc by 0.06 Å outwards.", "A learned potential (PET-OMat) gave DFT its first guesses, and found no other low minimum by pushing the atoms around this vacancy. Also relaxed: Sb1, 0.05 eV higher (its largest move is Sc's 0.03 Å)."]}, "run_times": {"this_property": ["The learned potential PET-OMat, relaxations of a supercell with a vacancy (47 atoms, 2 defect positions): 29 s on 16 vCPUs (Intel Xeon).", "r²SCAN+rVV10 relaxation in a fixed cell, 3 runs (18 k-points, 4 steps): from 43 s (48 atoms) to 83 s (47 atoms) on 16 vCPUs (Intel Xeon), summing to 2.8 min.", "r²SCAN+rVV10 single point, 8 runs (47 atoms): from 37 s (18 k-points) to 3.3 min (144 k-points) on 16 vCPUs, summing to 12 min.", "r²SCAN+rVV10 single point, 2 runs (8 atoms): 20 s (108 k-points) and 87 s (864 k-points) on 4 vCPUs (Intel Xeon).", "Together these used 4.1 vCPU-hours.", "Its runs, timed or not, include those on the perfect crystal, but not any shared ones behind its element's energy."]}}